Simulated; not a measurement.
{"formula": "V3Ga", "space_group": "Pm-3n", "property": "sound speeds, the Debye temperature, and rough estimates of the thermal conductivity", "method": {"name": "Christoffel's equation for sound, starting from the crystal as relaxed in r²SCAN", "program": "VASP 6.6.1", "in_general": "The elastic constants, from strained cells in the ground state's own method, give the speeds and the Debye temperature. Cahill's model gives the conductivity of a glass, and Slack's formula a rough one for the crystal, with no scattering calculated and the anharmonicity guessed from Poisson's ratio. In our test on 51 measured crystals, with r²SCAN's elastic constants, Slack's was typically off by a factor of 2.6, either way. The ground state's own program gives the stresses. Our own scripts fit the elastic constants to them, and apply the published formulas."}, "values": {"longitudinal_sound_speed_of_a_polycrystal_in_km/s": null, "shear_sound_speed_of_a_polycrystal_in_km/s": null, "Debye_mean_of_the_sound_speeds_in_km/s": null, "highest_sound_speed_in_any_direction_in_km/s": null, "lowest_sound_speed_in_any_direction_in_km/s": null, "acoustic_impedance_of_a_polycrystal_in_MRayl": null, "Debye_temperature_from_the_elastic_constants_in_K": null, "least_lattice_thermal_conductivity_at_300_K_by_Cahill's_model_in_W/(m_K)": null, "lattice_thermal_conductivity_at_300_K_by_Slack's_formula_in_W/(m_K)": null}, "structure": {"cell": {"a": 4.816}, "sites": [["V", "6c", 0.25, 0, 0.5], ["Ga", "2a", 0, 0, 0]], "relaxed_in": "r²SCAN", "starting_structure": "a calculated one from the Materials Project"}, "notes_on_the_results": {"notes": ["Sound, from the elastic constants by VASP's r²SCAN: not settled, since a strained cell's calculation failed."]}, "run_times": {"this_calculation": ["The learned potential PET-OMat, finite-difference Hessian to precondition DFT's relaxation, 4 runs (8 atoms): 11 to 13 s each on 4 vCPUs (AMD EPYC), summing to 48 s.", "VASP, r²SCAN relaxation in a fixed cell for the elastic constants, 3 runs (8 atoms, 14×14×14 k-mesh, spin-polarised): from 2.1 h (5 steps) to 3.1 h (7 steps) on 32 vCPUs, summing to 7.5 h.", "VASP, r²SCAN relaxation in a fixed cell for the elastic constants, unfinished (8 atoms, 14×14×14 k-mesh, spin-polarised): 5.0 h on 32 vCPUs (AMD EPYC).", "Together these used 400 vCPU-hours."]}}